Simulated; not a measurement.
{"formula": "C2HCl5", "space_group": "P2_1/c", "property": "band gap", "method": {"name": "HSE06, without phonons or spin–orbit coupling, but for the values that name the coupling", "program": "dft", "known_error": "In our tests on crystals of molecules or rare-gas atoms, HSE06's gap was 2 to 4.6 eV narrower than our G₀W₀'s and 3.8 narrower than one measured band gap, though 0.3 above one edge of absorption."}, "structure": {"cell": {"a": 6.425, "b": 11.295, "c": 9.338, "beta": 108.82}, "sites": [["C", "4e", 0.1252, 0.1548, 0.2667], ["C", "4e", 0.3354, 0.165, 0.2209], ["H", "4e", 0.1478, 0.2076, 0.3683], ["Cl", "4e", 0.0771, 0.0065, 0.3085], ["Cl", "4e", 0.1055, 0.7114, 0.3779], ["Cl", "4e", 0.3087, 0.0856, 0.0528], ["Cl", "4e", 0.3838, 0.1824, 0.6961], ["Cl", "4e", 0.4392, 0.6084, 0.1291]], "relaxed_in": "r²SCAN+rVV10", "starting_structure": "a measured one from the Crystallography Open Database"}, "values": {"band_gap_eV": 6.18, "gap_type": "direct", "valence_top_at": "Γ", "conduction_bottom_at": "Γ", "least_direct_gap_eV": 6.18, "band_gap_with_spin_orbit_eV": 6.17}, "ground_state": {"method": "r²SCAN+rVV10", "program": "dft", "energy_above_hull_meV_per_atom": 42, "band_gap_eV": 4.98, "magnetic_order": "none"}, "notes_on_the_results": {"notes": ["The gap with spin–orbit coupling is HSE06's, less the 0.01 eV that the coupling takes from the gap in r²SCAN on this structure."]}, "run_times": {"this_property": ["HSE06 single point with band energies (32 atoms, 12 k-points, bands at 6 k-points): 36 s on 16 vCPUs (Intel Xeon Platinum 8375C).", "r²SCAN single point, 2 runs (32 atoms): 21 s (20 k-points) and 38 s (60 k-points) on 4 vCPUs (Intel Xeon 6975P-C).", "r²SCAN single point with band energies, 2 runs (32 atoms, 20 k-points): 15 s (bands at 5 k-points) and 23 s (bands at 68 k-points) on 16 vCPUs (Intel Xeon).", "r²SCAN+SOC single point with band energies (32 atoms, 20 k-points, with a search for the band edges over many further k-points): 38 s on 16 vCPUs (Intel Xeon).", "Together these used 34 vCPU-minutes.", "Of these, the runs added for a study of the band edges with spin–orbit coupling (methods run: r²SCAN, r²SCAN+SOC) used 24 vCPU-minutes.", "A calculation may also rest on runs that weren't added for it."]}}